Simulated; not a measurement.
{"formula": "ZrTi3Co2", "space_group": "Cmcm", "property": "electric field gradients and quadrupole couplings", "method": {"name": "r²SCAN", "program": "dft", "known_error": "In our tests on 74 crystals, none a known magnet or with a U, 83 quadrupole couplings lay typically 10% from the measured ones, but small ones can be far off, and in four salts with nearly degenerate d orbitals Fe's Mössbauer splittings were mostly 1.6 to 3 times too large."}, "notes": ["The gradients are for atoms at rest. Vzz is the tensor's principal value of largest size. A coupling is the size of eQVzz/h, for the isotope's tabulated quadrupole moment Q (Stone, IAEA, INDC(NDS)-0833, 2021). A site's number counts its element's sites in the structure's order.", "The gradients are those of the magnetic state, whose order, uneven filling of the orbitals or slight distortion can give a site a gradient or an asymmetry that the structure's symmetry forbids. Where it makes a site's atoms differ, the largest is given. An NQR line leaves out the hyperfine field of that order, which would split it.", "The remaining notes are on the crystal's structure and ground state.", "r²SCAN puts the magnetic metals Cr, Fe and Co too low in energy beside many of their compounds, so one that has been made can seem unstable, most of all where that element is among its competing phases."], "caution": "Some of these results are doubtful; see the notes after them.", "structure": {"cell": {"a": 8.908, "b": 8.003, "c": 5.264}, "sites": [["Zr", "4c", 0, 0.1094, 0.25], ["Ti", "4c", 0, 0.4618, 0.25], ["Ti", "8g", 0.17, 0.7677, 0.25], ["Co", "8e", 0.2616, 0, 0]], "relaxed_in": "r²SCAN", "starting_structure": "a calculated one from the Alexandria database"}, "values": {"sites": {"Zr": {"Vzz_1e21_V_per_m2": 10.1, "asymmetry": 0.78, "isotope": "91Zr", "quadrupole_coupling_size_MHz": 43.2, "highest_NQR_line_MHz": 11.9}, "Ti1": {"Vzz_1e21_V_per_m2": -5.15, "asymmetry": 0.82, "isotope": "49Ti", "quadrupole_coupling_size_MHz": 30.8, "highest_NQR_line_MHz": 6.13}, "Ti2": {"Vzz_1e21_V_per_m2": -2.08, "asymmetry": 0.73, "isotope": "49Ti", "quadrupole_coupling_size_MHz": 12.4, "highest_NQR_line_MHz": 2.51}, "Co": {"Vzz_1e21_V_per_m2": 3.7, "asymmetry": 0.47, "Vzz_axis": "at 22° to its shortest bond (to Ti)", "isotope": "59Co", "quadrupole_coupling_size_MHz": 37.5, "highest_NQR_line_MHz": 7.86}}}, "ground_state": {"method": "r²SCAN", "program": "dft", "energy_above_hull_meV_per_atom": 100, "magnetic_order": "ferrimagnetic"}, "notes_on_the_results": {"notes": ["By Löwdin's projections, Co's d orbitals hold 7.92 electrons, and dxy + dx²−y² − (dxz + dyz)/2 − dz² is −0.04, with z along the axis of Vzz. These counts move charge from anions to cations, so they compare only between sites with like neighbours, and to about 0.03 electron. A positive imbalance makes Vzz more positive, but uneven p orbitals, which aren't counted, often outweigh it.", "At Zr, Ti1 and Ti2, a coarser mesh of k-points may change the gradient by up to a quarter, or by 0.04 × 10²¹ V/m² where it is small.", "Where the asymmetry is near 1, Vzz's sign and axis say little.", "The remaining notes are on the crystal's structure and ground state.", "DFT often gives a metal weak moments that the real one lacks, so this one's may not be real."]}, "run_times": {"this_property": ["r²SCAN single point with electric field gradients, 2 runs (12 atoms, spin-polarised): 43 s (480 k-points) and 89 s (972 k-points) on 16 vCPUs (AMD EPYC).", "r²SCAN single point (12 atoms, 480 k-points, spin-polarised): 57 s on 16 vCPUs (AMD EPYC).", "Together these used 50 vCPU-minutes."]}}